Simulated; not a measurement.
{"formula": "RhGeTe3", "space_group": "R-3", "property": "point defect", "of": {"defect": "Te vacancy"}, "method": {"name": "DD-RSH-CAM supercell at one k-point, with the atoms held where r²SCAN+rVV10 left them after a search in PBEsol, and corrected for its size", "program": "VASP 6.6.1, with our DFT code for the band gap and the permittivities, and pydefect 0.10.1 for the correction", "known_error": "Seven anion vacancies' levels were 0.2 eV from measured ones on average."}, "notes": ["Charges from +2 to −2 were calculated, in a supercell of 50 atoms whose images lie 10.3 Å apart. There, at one mean-value k-point, away from Γ, VASP relaxed 13 defect structures with PBEsol, and then, with r²SCAN+rVV10, the best at each charge that the defect held. A relaxation stops, often at its first step in the second functional, once it is predicted to gain under 4 meV more in the first or 8 meV in the second, and that gain is counted. One that runs out of steps may have up to 50 meV left. The size correction (after Kumagai and Oba) uses a static permittivity of 12 to 21 by axis.", "The remaining notes are on the crystal's structure and ground state.", "With spin–orbit coupling a gap in r²SCAN+rVV10 is usually too narrow, so it needn't be nearer the real one than the gap without."], "caution": "The crystal's structure or ground state is in some doubt; see the notes after the results.", "values": {"host_band_gap_eV": 0.52, "stable_charges": [0], "transition_levels": []}, "structure": {"cell": {"a": 6.815, "c": 19.986}, "sites": [["Rh", "6c", 0, 0, 0.1652], ["Ge", "6c", 0, 0, 0.4403], ["Te", "18f", 0.0042, 0.3801, 0.4192]], "relaxed_in": "r²SCAN+rVV10", "starting_structure": "a calculated one from the Alexandria database"}, "ground_state": {"method": "r²SCAN+rVV10", "program": "our DFT code", "energy_above_hull_meV_per_atom": 26, "magnetic_order": "none"}, "notes_on_the_results": {"notes": ["VASP then ran DD-RSH-CAM on three of the defect's structures and on the perfect cell, with the atoms held. Those are the states that were stable in r²SCAN or might become so, and the hybrid hasn't tested any other charge. The valence-band top is the perfect cell's highest level, moved by r²SCAN's step from its k-point to the true top, and the gap of 0.5 eV is DD-RSH-CAM's by our DFT code. These values leave out spin–orbit coupling, which narrows the ground state's gap by 0.20 eV. DD-RSH-CAM's share of exact exchange falls from 100% at short range to 6% at long range, which is the inverse of the crystal's electronic permittivity, and is half way between at 0.4 Å. Where a band edge is made of d levels whose shell isn't full, DD-RSH-CAM's gap can be far too wide: by 1 to 3 eV in the monoxides from MnO to NiO (Liu et al., 2020, J. Phys.: Condens. Matter 32, 015502). In our tests it is 0.7 eV too wide in TiO₂, whose shell is empty, and in LiCoO₂, whose cobalt has no moment, it is 6.5 eV where HSE06 gives 4.2.", "The defect is neutral at every Fermi level, with no level found in the gap. No positive state was found to be stable in the gap. No negative state was found to be stable in the gap (though the crossing (0/−1) lies only 0.07 eV inside the conduction band).", "Counting from the valence-band top, the study from r²SCAN+rVV10's energies, in HSE06's gap of 0.6 eV, has (0/−1) at 0.55 eV. That puts (0/−1) 0.05 eV below HSE06's conduction-band bottom.", "At a charge of 0, its nearest Ge (at first 2.61 Å away) moves about 0.45 Å inwards, and its 2 nearest Rh (at first 2.68 Å away) move about 0.1 Å outwards.", "The remaining notes are on the crystal's structure and ground state.", "In r²SCAN+rVV10, a gap as narrow as this crystal's is often half the real one, or less."]}, "run_times": {"this_property": ["Our DFT code, r²SCAN DFPT permittivity and Born charges with their ground state (10 atoms, 196 k-points, further k-points of its own for the field's response): 78 s on 16 vCPUs (AMD EPYC).", "Our DFT code, RPA@r²SCAN dielectric matrix at one q-point with its ground state (10 atoms, 4 k-points, 1,118 empty bands, 150 eV screening cutoff): 30 s on 16 vCPUs (Intel Xeon).", "Our DFT code, DD-RSH-CAM single point, 2 runs (10 atoms, 4×4×4 k-mesh): 3.1 to 3.8 min each on 16 vCPUs (Intel Xeon).", "Our DFT code, DD-RSH-CAM's screened stand-in single point with band energies (10 atoms, 4×4×4 k-mesh, bands at 3 k-points): 2.8 min on 16 vCPUs (Intel Xeon).", "Our DFT code, r²SCAN single point, 2 runs (10 atoms): 9 s (50 k-points) and 17 s (196 k-points) on 4 vCPUs (AMD EPYC).", "Our DFT code, r²SCAN single point with band energies (10 atoms, 98 k-points, bands at 91 k-points): 9 s on 16 vCPUs (AMD EPYC).", "Our DFT code, r²SCAN single point with band energies, 4 runs (10 atoms, 98 k-points): from 13 s (bands at 15 k-points) to 21 s (bands at 45 k-points) on 4 vCPUs (AMD EPYC), summing to 65 s.", "Our DFT code, HSE06 single point with band energies (10 atoms, 4×4×4 k-mesh, bands at 3 k-points): 2.5 min on 16 vCPUs (Intel Xeon).", "Our DFT code, HSE06 single point (10 atoms, 4×4×4 k-mesh): 84 s on 16 vCPUs (Intel Xeon).", "Our DFT code, r²SCAN single point with band energies (10 atoms, 81 k-points, bands at 4 k-points): 15 s on 4 vCPUs (Intel Xeon).", "Our DFT code, r²SCAN DFPT Γ-point phonons, permittivity and Born charges with their ground state (10 atoms, 196 k-points, further k-points of its own for the field's response): 5.4 min on 16 vCPUs (Intel Xeon).", "pydefect, finite-size charge corrections, 14 runs: 2 to 4 s each on 4 vCPUs, summing to 32 s.", "Its runs, timed or not, include those on the perfect crystal, and the semilocal search for the defect's structures."]}}